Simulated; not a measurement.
{"formula": "Ni2PdPt", "space_group": "Pmmm", "property": "orbital make-up of the electronic states", "method": {"name": "r²SCAN, with Löwdin's projections of the states", "program": "our DFT code", "known_error": "In our tests on 61 crystals, our DFT code and VASP agreed within 0.05 eV on a centre and 1 point on a share nine times in ten, but another choice of orbitals often changes a share by 10 to 60% of itself, and typically moves a centre by 0.1 eV, or by 0.3 for an early metal's d and 0.7 for a metal's p."}, "notes": ["Our DFT code projects the states on free atoms' orbitals, made orthogonal by Löwdin's method, and our own script averages over energy, so counts and shares are approximate.", "A shell's centre is the mean energy of the middle 80% of its filled states, over all its element's atoms, and its marks are the means around their 10% and 90% points. Its count includes its share of the bonds, so a formally empty shell has one too.", "Energies are from the Fermi level, and states are counted down to −12 eV. A shell may have gaps between its marks, so its centre is a mean and needn't be a level. Weight in a distant band can pull a mark far out, and the centre too.", "Densities of states are of both spins, and are converged to about 5%, except beside narrow peaks and in dips. Those at the Fermi level are averaged over about 0.1 eV, so beside a steep edge they take in its tail.", "The rest of the states lies in shells that aren't named, such as most elements' outer s, or in no orbital, as between the atoms. Most metals' empty p shells aren't projected on, so their neighbours' counts and shares take in part of that weight.", "These states are calculated without spin–orbit coupling, which would split Pt 5d.", "The remaining notes are on the crystal's structure and ground state.", "r²SCAN can give a metal moments that are too large, or that the real one lacks, and can choose the wrong order."], "structure": {"cell": {"a": 2.696, "b": 3.568, "c": 5.411}, "sites": [["Ni", "2q", 0, 0, 0.2532], ["Pd", "1f", 0.5, 0.5, 0], ["Pt", "1h", 0.5, 0.5, 0.5]], "relaxed_in": "r²SCAN", "starting_structure": "a calculated one from the Alexandria database"}, "values": {"filled_shells": {"Ni 3d": {"electrons_per_atom": 8.7, "centre_eV": -2.0, "lower_mark_eV": -4.2, "upper_mark_eV": -0.5}, "Pd 4d": {"electrons_per_atom": 9.3, "centre_eV": -3.26, "lower_mark_eV": -5.3, "upper_mark_eV": -1.0}, "Pt 5d": {"electrons_per_atom": 9.0, "centre_eV": -3.74, "lower_mark_eV": -5.9, "upper_mark_eV": -1.0}}, "states_at_the_fermi_level_per_eV_per_atom": 1.2, "mean_states_per_eV_per_atom_in_ranges_from_the_fermi_level": {"−1.5 to 0 eV": 1.74, "−0.3 to 0 eV": 1.16, "0 to 0.3 eV": 1.02, "0 to 1.5 eV": 0.61}, "shares_at_the_fermi_level_percent": {"Ni 3d": 67, "Pd 4d": 13, "Pt 5d": 12, "the rest": 8}, "states_at_the_fermi_level_per_eV_per_atom_of_its_element": {"Ni 3d": 1.62, "Pd 4d": 0.62, "Pt 5d": 0.57}}, "ground_state": {"method": "r²SCAN", "program": "our DFT code", "energy_above_hull_meV_per_atom": 27, "magnetic_order": "ferromagnetic"}, "notes_on_the_results": {"notes": ["Within 1.5 eV of the Fermi level the density of states, per eV and atom and averaged over about 0.1 eV, is highest (2.53) at −1.25 eV. Within 1.5 eV of the Fermi level it is lowest (0.23) at the upper end of that range.", "The remaining notes are on the crystal's structure and ground state.", "The crystal's relaxation began in space group P4/mmm with 4 atoms in the primitive cell, and didn't keep that symmetry."]}, "run_times": {"this_property": ["Our DFT code, r²SCAN single point with density of states (8 atoms, 490 k-points, 2,592-point k-mesh for the density of states, spin-polarised): 45 s on 16 vCPUs (AMD EPYC)."]}}